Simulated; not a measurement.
{"fragment": "SiI3N(C(CH3)(NCH(CH3)2))(CH(CH3)2)", "formula": "SiC8H17N2I3", "face": "NiSi₂(111)", "about": "Part of a network of reactions for the thermal atomic layer deposition of NiSi2 on itself. The slab was cut from the crystal at rev-vdW-DF2's lattice (a = 5.437 Å), and is 10.9 Å thick, with its lowest 50% of atoms held and Si outermost. In rev-vdW-DF2 it had the lowest surface energy of 18 endings of 9 low-index faces that aren't polar, each in its smallest cell, at chemical potentials midway between those of the film's equilibria with its two neighbouring solids. In rev-vdW-DF2's tests of this slab with Cl, CO and an adatom, a finer k-mesh than the energies' moved an energy of adsorption by up to 0.02 eV (2.5%), a wider cell (where the site was the same) by 0.009 eV (1.1%), and more held layers by 0.01 eV (1.2%), where the percentages are of those energies' mean size.", "method": "Plane-wave PAW DFT. rev-vdW-DF2 made the structures and vibrations, from starts that learned potentials proposed, and r²SCAN+rVV10, optB88-vdW and RPBE are single points on those structures. optB88-vdW is close kin to rev-vdW-DF2, so their agreement shows little, and RPBE has no dispersion, so it binds large fragments too weakly. A star marks what is adsorbed. Each fragment is alone in its cell on a clean face, where a film that grows is crowded and rough. Energies are electronic, with no zero-point energy unless they say so. The slab is Ni48Si96, with its lowest 72 atoms held, in a cell of 1.54 nm² by 32.5 Å, with a dipole correction. Its k-mesh is 2×2 shifted for structures and 2×2 shifted for energies, which are extrapolated from a Gaussian smearing of 0.2 eV. Each energy had a search for lower electronic states. rev-vdW-DF2's also tested for a magnet, and the other methods have spin only where it found one. Free molecules and solids were relaxed in rev-vdW-DF2 too, in cells and meshes of their own, and each method has one cutoff for them and the slab. Atoms count as bonded within 1.22 times the sum of their covalent radii plus 0.1 Å, and hollows of different stacking aren't told apart. Wavenumbers are with the slab held still, so by the reduced mass the stretch of a bond to one of its atoms is too low, by up to about half where that atom is much the lighter.", "search": "The learned potential PET-MAD relaxed 112 starts, which were made by bringing the free molecule down onto the face, so a form that lies behind a barrier isn't among them. It then tried 96 changes to the lowest. Another learned potential relaxed 144 more starts. DFT relaxed 4 of the proposed structures.", "known_errors": ["Against 9 binding energies of H, O and small molecules on Ru, Rh and Ir, derived from measurements, the mean absolute error was 0.33 eV (29% of the mean size) in rev-vdW-DF2, 0.49 (43%) in r²SCAN+rVV10, 0.33 (29%) in optB88-vdW and 0.29 (25%) in RPBE. In rev-vdW-DF2, all of them were too strong. RPBE's error is mostly that of NH₃ and two alkanes, which it binds too weakly or not at all. In rev-vdW-DF2, 7 differences between them of over 0.2 eV (0.61 on average) were 25% off, and 100% had the right sign. So rev-vdW-DF2 missed our pass mark (0.2 eV and 25%, with differences under 50% off and 85% right in sign). Trends between faces are barely tested. No measured case had a halogen, a precursor or a large ligand, or was on Mo or a compound.", "A random 75 early fragments were searched again, about three times as hard and from another seed. In rev-vdW-DF2 that found a state over 0.1 eV lower (3% of a mean formation energy) in 6 of them, by at most 0.8 eV. The larger ones among them had had about 50 to 65 starts on PET-MAD, where later ones have 112."], "in_rev-vdW-DF2": {"bonded": "no bond to the slab", "bonds_to_the_slab_Å": "none, and the nearest contact is 3.08 Å", "own_bonds_Å": {"C1–C5": 1.5, "C5–N6": 1.27, "N6–C7": 1.46, "C7–C9": 1.53, "C7–C13": 1.53, "C5–N17": 1.46, "N17–C18": 1.5, "C18–C20": 1.53, "C18–C24": 1.53, "N17–Si28": 1.71, "Si28–I29": 2.49, "Si28–I30": 2.51, "Si28–I31": 2.46}, "bader_charge_e": 0.0, "bader_charges_e": {"C1": 0.03, "C5": 0.98, "N6": -1.11, "C7": 0.36, "C9": 0.03, "C13": 0.03, "N17": -1.46, "C18": 0.33, "C20": 0.02, "C24": 0.02, "Si28": 2.04, "I29": -0.43, "I30": -0.4, "I31": -0.46}, "work_function_eV": {"clean": 4.74, "with_it": 4.59}, "largest_move_of_a_slab_atom_Å": 0.02, "wavenumbers_cm-1": "5i 12 17 21 24 26 42 55 59 74 79 86 94 100 106 116 129 139 153 172 190 210 220 251 263 285 298 344 357 363 402 435 453 470 480 577 599 632 820 844 889 902 909 915 931 934 966 1027 1039 1096 1099 1108 1119 1137 1158 1165 1284 1306 1315 1342 1346 1348 1352 1363 1368 1413 1422 1423 1426 1430 1436 1440 1445 1451 1460 1652 2883 2890 2939 2942 2944 2947 2952 3003 3008 3010 3011 3016 3017 3021 3022 3032 3058", "poses_and_their_eV_above_it_on_the_structures_mesh": [["no bond to the slab", 0.0], ["no bond to the slab", 0.07]], "structure_Å": "C1 0.00 0.00 6.87; H2 0.72 0.76 6.53; H3 0.56 -0.94 7.01; H4 -0.43 0.33 7.83; C5 -1.10 -0.17 5.86; N6 -2.26 0.29 6.10; C7 -3.37 0.20 5.17; H8 -3.07 -0.24 4.20; C9 -3.92 1.61 4.93; H10 -3.16 2.27 4.51; H11 -4.27 2.04 5.88; H12 -4.77 1.57 4.24; C13 -4.45 -0.70 5.79; H14 -4.78 -0.28 6.76; H15 -5.32 -0.76 5.12; H16 -4.08 -1.72 5.96; N17 -0.71 -0.87 4.63; C18 0.03 -0.09 3.58; H19 -0.08 -0.68 2.65; C20 1.53 0.05 3.87; H21 1.97 -0.91 4.17; H22 1.71 0.79 4.67; H23 2.04 0.40 2.96; C24 -0.62 1.27 3.35; H25 -0.62 1.87 4.27; H26 -0.05 1.82 2.58; H27 -1.66 1.17 2.99; Si28 -1.03 -2.54 4.42; I29 0.84 -3.70 3.26; I30 -3.01 -3.02 2.96; I31 -1.43 -3.60 6.60"}, "run_times": ["a search for a fragment's poses with the learned potential PET-MAD (175 atoms): 1,761 s on 16 vCPUs (AMD EPYC).", "relaxations with a learned potential, and not DFT (175 atoms): 35 s on one shared H100.", "rev-vdW-DF2 relaxation of a slab, 5 runs (144 to 175 atoms): 56 to 776 s each on 16 vCPUs (AMD EPYC, Intel Xeon).", "rev-vdW-DF2 single point on a slab, with a search for lower electronic states, 3 runs (144 to 175 atoms): 79 to 984 s each on 16 vCPUs (AMD EPYC, Intel Xeon).", "r²SCAN+rVV10 single point on a slab, with a search for lower electronic states, 2 runs (144 to 175 atoms): 226 to 296 s each on 16 vCPUs (AMD EPYC).", "optB88-vdW single point on a slab, with a search for lower electronic states, 2 runs (144 to 175 atoms): 64 to 74 s each on 16 vCPUs (AMD EPYC).", "RPBE single point on a slab, with a search for lower electronic states, 2 runs (144 to 175 atoms): 70 to 78 s each on 16 vCPUs (AMD EPYC).", "rev-vdW-DF2 force constants of an adsorbate by finite differences in the DFT code, 6 runs (175 atoms): 1,195 to 2,003 s each on 16 vCPUs (AMD EPYC, Intel Xeon)."]}